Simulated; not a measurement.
{"formula": "P2S7", "space_group": "P2_1/c", "property": "point defect", "of": {"defect": "As on S's site", "site": ["S", "4e", 0.404, 0.7404, 0.6605]}, "method": {"name": "r²SCAN+rVV10 supercell at one k-point, searched from several starting structures in PBEsol, corrected for its size, and set against HSE06's band edges", "program": "VASP 6.6.1, with our DFT code for the band edges and the permittivity, and pydefect 0.10.1 for the correction", "known_error": "Twenty-four acceptors' levels were 0.26 eV from measured ones on average, and mostly too deep; formation energies were 0.5 eV off for Schottky and Frenkel pairs, nearly all in halides, and a like calculation of neutral oxygen vacancies was 0.8 eV off."}, "notes": ["The remaining notes are on the crystal's structure and ground state.", "The gap in r²SCAN+rVV10 is typically 20 to 30% too narrow, by our tests."], "caution": "Some of these results are doubtful; see the notes after them.", "values": {"host_band_gap_eV": 2.96, "stable_charges": [1, 0, -1], "transition_levels": [{"charges": "+1/0", "above_valence_band_eV": 0.76, "below_conduction_band_eV": 2.2}, {"charges": "0/-1", "above_valence_band_eV": 1.91, "below_conduction_band_eV": 1.06}], "formation_energy_with_fermi_level_at_valence_band_top_eV": {"+1": 0.79, "0": 1.55, "-1": 3.46}, "formation_energy_with_fermi_level_in_mid_gap_eV": 1.55, "growth_for_these_energies": {"favours_the_defect": "most", "chemical_potentials_from_elements_at_0_K_eV": {"As": -0.63, "S": -0.04}, "in_equilibrium_with": ["solid P₄S₁₀ from the Materials Project", "solid AsPS₄ (structure by analogy)"]}, "unpaired_electrons": {"+1": 0, "0": 1, "-1": 0}, "capture_of_a_carrier": {"charge_before": -1, "captures": "hole", "zero_phonon_line_eV": 1.91, "relaxation_energy_eV": 0.29, "mean_phonon_energy_meV": 47, "huang_rhys_factor": null, "classical_barrier_to_nonradiative_capture_eV": 2.28, "emission_peak_if_radiative_eV": 1.62, "emission_width_at_300_K_eV": 0.32}}, "structure": {"cell": {"a": 6.506, "b": 10.755, "c": 12.64, "beta": 93.64}, "sites": [["P", "4e", 0.02, 0.1824, 0.1005], ["P", "4e", 0.3432, 0.7059, 0.8197], ["S", "4e", 0.0325, 0.6461, 0.8224], ["S", "4e", 0.0766, 0.2204, 0.9414], ["S", "4e", 0.1533, 0.6571, 0.1058], ["S", "4e", 0.2336, 0.0708, 0.1548], ["S", "4e", 0.2875, 0.6205, 0.3942], ["S", "4e", 0.404, 0.7404, 0.6605], ["S", "4e", 0.4476, 0.0969, 0.6187]], "relaxed_in": "r²SCAN+rVV10", "starting_structure": "a calculated one from the Materials Project"}, "ground_state": {"method": "r²SCAN+rVV10", "program": "our DFT code", "energy_above_hull_meV_per_atom": 0, "magnetic_order": "none"}, "notes_on_the_results": {"notes": ["Charges from +1 to −1 were calculated, in a supercell of 72 atoms whose images lie 12.6 Å apart. There, at one mean-value k-point, away from Γ, VASP relaxed twelve defect structures with PBEsol, and then, with r²SCAN+rVV10, the best at each charge that the defect held. A relaxation stops, often at its first step in the second functional, once it is predicted to gain under 4 meV more in the first or 8 meV in the second, and that gain is counted. One that runs out of steps may have up to 50 meV left. The size correction (after Kumagai and Oba) uses a static permittivity of 4.6 to 6.9 by axis. Of three sites it is on the one that is lowest at a charge of −1, by 0.02 and 0.45 eV in PBEsol. Its other charges were started only there, and on another site its levels may differ. Of the seven sites that S has, only three were calculated.", "Aligned by the mean electrostatic potential, HSE06's valence-band top lies 0.37 eV below r²SCAN+rVV10's, and its conduction-band bottom 0.34 eV above r²SCAN+rVV10's, whose gap is 2.26 eV with the supercell's settings. Unless it is said below, a deep level stays put while those edges move, so its depth changes by that edge's shift.", "At a charge of −1, it has 1 S at 2.21 Å and 1 P at 2.24 Å, where S had 1 S at 2.05 Å and 1 P at 2.11 Å, and lies 0.4 Å off the site. At a charge of 0, with one unpaired electron and 70% of the atoms' spin on one As, it has 1 S at 2.25 Å and 1 P at 2.34 Å, where S had 1 S at 2.05 Å and 1 P at 2.11 Å, and lies 0.3 Å off the site. At a charge of +1, it has 2 S at 2.31 to 2.39 Å and 1 P at 2.43 Å, where S had 1 S at 2.05 Å and 1 P at 2.11 Å, and lies 1.4 Å off the site, and 3 S atoms have moved 0.6 to 0.8 Å off their sites.", "At a charge of −1 the defect can capture a hole from the valence-band top, which frees 1.91 eV. The atoms then move, by 4.4 amu^½ Å in mass-weighted distance, and give 0.29 eV to phonons, so the emission peaks at 1.62 eV. Of that relaxation, 0.06 eV is the correction for the cell's size, mostly for the ions' polarisation beyond it. The motion and its forces are only those within the cell. By the forces that set off that motion, the phonons' mean energy is 47 meV, and so the Huang–Rhys factor is 6.1. That makes the band 0.27 eV wide at half its height in the cold, and 0.32 eV at 300 K. The two states' parabolas cross 2.3 eV up, which is the classical barrier to capture without light. Any error in HSE06's gap passes into these energies. Stiff modes rule the phonons' mean energy, and far softer ones the atoms' motion, so that Huang–Rhys factor can't be trusted. In our tests in GaN, this method's emission peaks were 0.15 to 0.9 eV too low.", "Only the nearest neighbours are listed, so longer bonds may be left out. HSE06 often makes so wide a gap too narrow, by a few tenths of an eV or, in the widest, by over 2 eV, so levels may lie further from one edge or both than is given, and one just inside the true gap may be missed. The edges' error also passes into the formation energies of charged states, and of those with a shallow or localised carrier."]}, "run_times": {"this_property": ["Our DFT code, r²SCAN single point (36 atoms, 12 k-points): 14 s on 4 vCPUs (AMD EPYC).", "Our DFT code, r²SCAN single point (36 atoms, 54 k-points): 11 s on 16 vCPUs (AMD EPYC).", "Our DFT code, r²SCAN single point with band energies, 3 runs (36 atoms, 12 k-points): from 10 s (bands at 9 k-points) to 25 s (bands at 61 k-points) on 16 vCPUs (AMD EPYC), summing to 51 s.", "Our DFT code, HSE06 single point with band energies (36 atoms, 8 k-points, bands at 2 k-points): 2.9 min on 32 vCPUs (AMD EPYC).", "Our DFT code, r²SCAN single point with band energies (36 atoms, 24 k-points, bands at 4 k-points): 12 s on 16 vCPUs (AMD EPYC).", "Our DFT code, r²SCAN DFPT Γ-point phonons, permittivity and Born charges with their ground state (36 atoms, 24 k-points, further k-points of its own for the field's response): 3.0 min on 16 vCPUs (AMD EPYC).", "pydefect, finite-size charge corrections, 12 runs: 2 to 3 s each on 4 vCPUs (AMD EPYC), summing to 33 s.", "Its runs, timed or not, include those on the perfect crystal, and any on an element, but not those behind its hull of competing phases."]}}